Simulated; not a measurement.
{"formula": "Pb2TeBr2", "space_group": "P-3m1", "property": "spin–orbit splittings at the band edges", "method": {"name": "r²SCAN with spin–orbit coupling", "program": "dft", "known_error": "In our tests on 11 semiconductors with no atom heavier than tellurium, r²SCAN's split-off energies were typically 5% under the measured ones (in Carrier and Wei, arXiv:cond-mat/0403409), while its gaps are usually too narrow, and its spin splittings have had only one test against measurement (Sakano et al., arXiv:1205.3005)."}, "notes": ["The bands, and so the gap, were made self-consistent with spin–orbit coupling, with no atom moved.", "The crystal has an inversion, which with time reversal keeps every level twofold, so no band's spins are split.", "The remaining notes are on the crystal's structure and ground state.", "Without spin–orbit coupling, the gap in r²SCAN+rVV10 of a compound of Pb, Bi or Po can be far wider than the real one, as it is in PbTe and Bi₂Te₃.", "With spin–orbit coupling a gap in r²SCAN+rVV10 is usually too narrow, so it needn't be nearer the real one than the gap without."], "caution": "Some of these results are doubtful; see the notes after them.", "structure": {"cell": {"a": 4.526, "c": 9.794}, "sites": [["Pb", "2d", "1/3", "2/3", 0.1968], ["Te", "1a", 0, 0, 0], ["Br", "2d", "1/3", "2/3", 0.643]], "relaxed_in": "r²SCAN+rVV10", "starting_structure": "a calculated one, made by putting other elements into a structure from the Materials Project or the Crystallography Open Database and relaxing it with the learned potential PET-OMat"}, "values": {"r²SCAN_gap_without_the_coupling_eV": 2.03, "r²SCAN_gap_with_the_coupling_eV": 1.22, "valence_top_at": "Γ", "conduction_bottom_at": "Γ", "valence_spin_splitting_meV": 0, "valence_spin_splitting_coefficient_α_eV_Å": 0, "conduction_spin_splitting_meV": 0, "conduction_spin_splitting_coefficient_α_eV_Å": 0}, "ground_state": {"method": "r²SCAN+rVV10", "program": "dft", "energy_above_hull_meV_per_atom": 38, "magnetic_order": "none"}, "notes_on_the_results": {"notes": ["Without the coupling, the valence edge at Γ has three levels within 495 meV. With it, the second pair of levels there lies 369 meV lower than the first, and the third 1.04 eV lower. The closest fit to one threefold level has a split-off energy of 773 meV. That doesn't count as a value, since levels so far apart may be unrelated, and fit by chance.", "Without the coupling, the conduction edge isn't a threefold level that lies clear of the other bands, so it gets no split-off energy."]}, "run_times": {"this_property": ["r²SCAN single point, 2 runs (5 atoms): 5 s (243 k-points) and 7 s (75 k-points) on 4 vCPUs (Intel Xeon).", "r²SCAN single point with band energies, 2 runs (5 atoms, 75 k-points): 7 s (bands at 76 k-points) and 7 s (bands at 5 k-points) on 4 vCPUs (Intel Xeon).", "r²SCAN+SOC single point with band energies (5 atoms, 75 k-points, with a search for the band edges over many further k-points): 3 s on 16 vCPUs (AMD EPYC).", "Together these used 2.5 vCPU-minutes."]}}